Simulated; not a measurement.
{"material": "amorphous Ta₈₀Ge₂₀ oxide", "nominal_atomic_percent": {"Ge": 5.88, "O": 70.59, "Ta": 23.53}, "how_its_cells_were_made": "The learned potential PET-MAD-S 1.6 cooled 6 melts of about 102 atoms (starting temperature 3800 to 4400 K) at 84 to 97 K/ps, with its pressure corrected to DFT's, to 45% of their starting temperature, and then to 300 K in a few ps. VASP, in r²SCAN+rVV10 without spin, then relaxed each glass's atoms and volume at 0 K. Springs kept the hot anions from pairing. So fast a quench leaves more disorder than a real glass has, and the composition may really crystallise or unmix.", "cell": "Number 2 of 6. One cell's values scatter about the glass's.", "atoms_in_the_cell": {"Ge": 6, "O": 72, "Ta": 24}, "structure": {"method": "A learned potential's quench, last relaxed in r²SCAN+rVV10 by our DFT code.", "cubic_cell_side_angstrom": 11.293, "positions_angstrom": {"Ge": [[4.71, 0.28, 11.25], [7.68, 9.59, 3.08], [9.16, 0.38, 6.72], [2.5, 1.54, 9.5], [4.51, 9.08, 9.52], [11.24, 4.52, 9.99]], "O": [[8.28, 11.19, 2.93], [3.71, 10.4, 10.38], [9.34, 7.08, 11.21], [9.15, 2.06, 7.47], [7.1, 4.62, 1.47], [2.6, 5.72, 1.75], [0.42, 5.77, 8.86], [3.34, 6.79, 4.55], [2.43, 4.19, 6.34], [8.81, 8.72, 4.07], [1.29, 0.71, 10.48], [3.47, 8.43, 8.3], [1.15, 1.92, 5.01], [4.6, 5.4, 0.17], [9.38, 6.96, 8.2], [8.14, 4.11, 8.3], [1.29, 11.09, 2.2], [4.82, 0.07, 1.68], [7.49, 3.0, 10.62], [7.9, 0.93, 5.46], [5.97, 7.43, 5.12], [1.02, 4.65, 0.0], [2.44, 3.18, 8.91], [3.93, 1.69, 10.53], [8.76, 0.79, 9.69], [10.55, 8.94, 1.7], [1.46, 2.93, 2.01], [9.48, 4.76, 10.34], [1.01, 7.26, 7.03], [8.38, 10.36, 7.5], [2.44, 8.43, 1.47], [10.34, 0.42, 5.41], [9.59, 3.07, 4.76], [5.32, 2.97, 1.2], [2.28, 7.06, 10.56], [6.58, 0.98, 7.86], [8.1, 9.3, 10.0], [1.64, 10.48, 5.62], [1.08, 9.07, 9.12], [10.47, 6.61, 5.16], [3.22, 5.81, 8.33], [5.19, 3.95, 9.22], [7.75, 9.04, 1.42], [10.18, 4.43, 1.61], [2.04, 0.62, 8.03], [5.03, 0.03, 5.54], [4.82, 7.39, 2.23], [1.36, 4.68, 3.88], [7.81, 2.59, 2.91], [4.2, 3.92, 3.66], [10.84, 2.83, 9.57], [10.45, 10.17, 10.73], [3.1, 1.06, 3.56], [6.56, 6.31, 7.75], [8.36, 5.54, 6.06], [5.69, 1.77, 3.95], [0.17, 6.59, 2.39], [4.75, 5.04, 6.22], [6.02, 9.64, 3.59], [3.55, 9.65, 3.77], [8.86, 6.58, 2.48], [5.84, 9.65, 8.58], [10.83, 11.28, 7.8], [10.57, 4.41, 6.96], [6.52, 4.98, 3.98], [6.32, 0.18, 10.61], [6.93, 3.36, 6.03], [4.47, 2.46, 6.9], [10.62, 1.4, 2.89], [0.5, 8.69, 3.98], [7.12, 5.72, 10.57], [4.86, 7.98, 10.81]], "Ta": [[3.01, 4.9, 4.71], [4.61, 0.05, 3.62], [9.15, 8.88, 0.19], [3.62, 6.97, 0.64], [3.77, 4.07, 7.83], [6.43, 5.72, 5.72], [7.92, 5.9, 8.88], [0.35, 10.7, 9.44], [8.84, 3.68, 6.29], [5.87, 4.1, 11.01], [5.94, 1.55, 6.2], [2.05, 7.26, 8.69], [0.94, 4.88, 1.93], [1.24, 1.51, 3.13], [8.77, 5.43, 0.99], [10.23, 7.51, 3.56], [1.04, 9.27, 2.32], [8.98, 1.43, 3.78], [4.59, 8.08, 3.89], [6.03, 3.43, 2.92], [0.93, 0.57, 6.35], [10.71, 6.26, 7.04], [8.92, 2.61, 9.46], [7.26, 10.8, 9.06]]}}, "density": {"method": "The volume that VASP's r²SCAN+rVV10 gave after the learned potential's quench.", "known_error": "It was 4% from the measured density (root mean square) in 45 oxide glasses and dense films.", "g_per_cm3": 6.84}, "thermal_conductivity": {"method": "Calculated by the harmonic theory of Allen and Feldman, in r²SCAN+rVV10 without spin, by our plane-wave PAW DFT code. That relaxed the cell's atoms again at its volume, to 0.003 eV/Å, and found its force constants by perturbation theory, at 500 eV and Γ. They were interpolated to 4×4×4 wavevectors, with the long-ranged forces of the Born charges. A mode's diffusivity sums its couplings to the others by the heat flux, and we gave that sum's delta function a Gaussian's standard deviation of 1.1 meV, which is four spacings of the lower half of the modes. The modes have Bose–Einstein statistics, and the structure is frozen at every temperature. Anharmonicity, the long free paths of sound waves, any electrons' heat and a film's interfaces are left out.", "known_error": "It usually reads low, and it failed its check on films. For about 55 bulk oxide glasses at room temperature, it gave a median 0.8 of the measured value, and 0.65 to 1.1 for eight in ten. About a quarter of those were measured as diffusivities, which we multiplied by our own heat capacities. For 19 oxide and nitride films the median was 0.8 too, but that range was 0.5 to 1.6, and it predicted the changes between one laboratory's films no better than assuming none. In–Zn and In–Ga–Zn oxides read 0.45 to 0.75, and no oxide of Hf or Zr could be checked. Other temperatures are nearly unchecked, and the cold values can be much lower still, as Si₃N₄'s was at 100 K.", "at_300_k_w_per_m_k": 0.604, "along_x_y_and_z_at_300_k_w_per_m_k": [0.598, 0.599, 0.614], "by_temperature_w_per_m_k": {"100 K": 0.332, "150 K": 0.438, "200 K": 0.511, "250 K": 0.564, "300 K": 0.604, "400 K": 0.657, "500 K": 0.688, "600 K": 0.708}}, "dielectric_response": {"method": "Perturbation theory in r²SCAN+rVV10 by our DFT code, on a shifted 2×2×2 mesh, with the ions' part from the harmonic modes at Γ. One soft mode can dominate that part in a cell.", "known_error": "These weren't themselves checked against measurements. In 356 oxide cells both constants were a median 2% above those of a method in VASP, whose static constant erred by about 25% against measured oxides. That one was 1.6 to 1.8 times too high for five of nine films with much La or Zr, and only 0.4 to 0.6 of the four highest measured constants, those of Nb₂O₅, SrTa₂O₆, LaLuO₃ and a bismuth borate.", "electronic_dielectric_constant": 3.96, "static_dielectric_constant": 16.4, "mean_born_charges_e": {"Ge": 3.78, "O": -2.33, "Ta": 6.06}}, "run_times": ["r²SCAN+rVV10 relaxation, perturbation theory with a field and Allen–Feldman sums in our DFT code (102 atoms): 661 s on 16 vCPUs (AMD EPYC)."]}